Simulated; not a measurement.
{"material": "amorphous SiO₂/largely crystalline HfO₂ with an oxide layer of 75% Ba and 25% B", "family": "dipole layers between amorphous silica and largely crystalline hafnia", "design": {"dopant": "B", "codopant": "Ba", "share": 75}, "added_cations_1e14_per_cm2": {"B": 1.81, "Ba": 5.44}, "method": "Learned potentials made this structure. NEP89 quenched the two films, and PET-MAD relaxed them, and then, with every mass set to 25 u, melted the middle of the stack at 5000 K, held it at 3200 K for 4.5 ps, cooled it to 1400 K in 9 ps and then to 100 K, and relaxed it. r²SCAN at 500 eV (PAW, Γ point, dipole correction) then relaxed it for up to 12 steps, towards 0.12 eV/Å. Atoms tagged 0 stayed where the potentials put them, and those tagged 2 moved as one body. The undoped stacks' and crystalline oxides' values were calculated beforehand in the DFT code, with the same PAW files. A threshold shift is the vacuum step of a blank, which is the same stack with a layer of HfO₂, less this stack's.", "check_against_measurements": "This method missed its check: for six elements, differences between mean shifts were 0.32 V off, where 0.25 was allowed and predicting no change gives 0.44. That supports a large change's direction, and not its size. The other quantities are unchecked. No measured shift was compared for B. No measured shift was compared for Ba.", "limits": "There is no silicon channel, gate metal or fixed charge, and the layer was put at the interface by hand. The potentials have no explicit long-range electrostatics. PET-MAD's energies favour large dipoles more than r²SCAN's do, so it probably exaggerates differences between layers. The slab's free faces can set its gap. The melt's height is fixed by an assumed volume for each oxide, which the added thickness mostly repeats.", "note": "This is one small glass. Its step scatters from glass to glass by 0.6 to 1.2 V, depending on the layer, so only the mean of many is a prediction. A state's shares are as the DFT code divides it among the atoms, and another division would give other shares.", "zero_of_the_shifts": "The blank only adds HfO₂ to HfO₂, which should shift nothing, yet its vacuum step lies 0.26 ± 0.05 V from that of the stack with no layer, for an unknown cause. So the zero of these shifts is unsure by about that much, and those from the blank were mostly more negative than the measured ones.", "threshold_shift_of_all_cells_V": {"mean": -1.201, "standard_error": 0.093, "cells": 127, "mean_from_the_stack_with_no_layer": -0.94}, "r2SCAN": {"vacuum_step_hafnia_less_silica_eV": -0.2, "slab_gap_eV": 4.242, "highest_filled_state_shares": {"Si": 0.0, "O": 0.95, "Hf": 0.04, "Ba": 0.0, "B": 0.0}, "lowest_empty_state_shares": {"Si": 0.16, "O": 0.7, "Hf": 0.04, "Ba": 0.09, "B": 0.01}, "threshold_shift_V": -1.494, "largest_force_left_eV_per_angstrom": 0.231, "dopants": {"B": {"effective_coordination_number": 2.97, "oxygen_bond_angstrom": 1.365, "share_of_its_oxygens_on_Si": 0.6, "share_of_its_oxygens_on_Hf": 0.2}, "Ba": {"effective_coordination_number": 5.24, "oxygen_bond_angstrom": 2.673, "share_of_its_oxygens_on_Si": 0.54, "share_of_its_oxygens_on_Hf": 0.46}}, "Si_O_Si_bridges": 42, "oxygens_on_one_Si": 12, "O_O_bonds": 0}, "structure_from_the_learned_potentials": {"cell_angstrom": [10.5, 10.5, 30.0], "elements": "Si O O O O O Si O O O O O Si Si O Si O O O Si O O O Si O Si Si Si O O Si Si O Si Si Si O O O Si Si O Si O O Si O O O O O Si O Si O O O O Si O Si O Si O O O O O O O O O O O O O O O Hf Hf O O O O O Hf Hf Hf Hf O O O O O O O Hf O Hf Hf O Hf O Hf Hf O O O O O Hf O O O O O O Hf O O O Hf O O Hf Hf O Hf O O Hf O Hf Hf O Hf O O O O O O Hf Hf O O Ba O B O O B Ba Ba O Ba O O Ba Ba O", "tags": "11011111001111111000010010000111011000100000100000101010101000101110011111122212122121211121221121222221222111211212211212111112221221221112221111111111111111111", "positions_angstrom": [[10.052, 2.747, 11.879], [3.212, 7.335, 13.354], [5.498, 1.942, 8.068], [5.939, 7.937, 12.292], [9.35, 1.802, 12.992], [3.632, 6.741, 10.807], [2.382, 6.549, 9.751], [3.064, 4.732, 12.369], [8.62, 5.064, 6.969], [3.021, 6.167, 8.275], [5.456, 2.005, 12.162], [0.736, 5.448, 13.272], [6.284, 9.109, 11.184], [8.912, 1.924, 14.678], [5.146, 5.753, 13.184], [0.032, 10.454, 16.558], [9.242, 4.053, 11.382], [2.45, 4.68, 6.066], [6.457, 4.384, 8.297], [3.416, 8.642, 6.53], [3.221, 0.674, 7.708], [8.312, 5.766, 9.492], [1.993, 8.897, 7.326], [6.089, 3.212, 7.246], [9.894, 0.305, 18.025], [8.752, 9.887, 7.591], [2.376, 6.126, 6.76], [6.188, 8.374, 8.081], [5.011, 3.895, 6.243], [3.721, 1.584, 10.153], [3.799, 6.163, 12.36], [4.41, 1.037, 11.539], [9.232, 0.253, 6.291], [8.562, 5.483, 11.045], [0.588, 6.34, 11.937], [0.744, 7.982, 7.852], [3.233, 3.182, 8.061], [9.786, 8.64, 7.763], [1.268, 7.742, 9.393], [7.53, 5.58, 8.084], [8.826, 3.444, 6.87], [0.48, 1.343, 7.909], [0.002, 1.269, 6.349], [3.533, 9.895, 5.499], [1.327, 5.653, 10.649], [3.462, 3.5, 6.462], [7.404, 2.807, 6.398], [4.726, 8.61, 7.463], [8.807, 0.345, 8.91], [3.287, 2.171, 5.555], [0.278, 8.829, 16.547], [3.953, 1.818, 8.61], [1.047, 3.06, 12.359], [2.821, 0.724, 6.102], [2.148, 9.462, 13.673], [9.991, 2.781, 5.942], [9.582, 3.229, 15.267], [9.069, 2.975, 8.412], [6.541, 6.618, 13.035], [6.768, 6.92, 7.662], [9.789, 1.638, 8.969], [0.836, 6.633, 6.922], [1.816, 4.168, 13.268], [7.237, 9.408, 7.417], [4.974, 10.049, 11.186], [10.219, 1.792, 10.524], [9.568, 6.68, 11.545], [3.229, 7.18, 5.848], [1.272, 0.677, 5.588], [7.276, 5.651, 11.957], [7.639, 9.733, 11.716], [6.305, 8.462, 9.682], [8.867, 8.891, 20.764], [6.137, 6.801, 19.174], [8.727, 2.117, 20.809], [10.04, 5.395, 24.452], [1.983, 5.401, 24.491], [7.551, 3.653, 22.683], [2.178, 0.04, 20.365], [0.835, 0.145, 24.072], [1.467, 0.72, 16.262], [10.078, 3.645, 22.494], [1.984, 8.894, 24.491], [1.145, 7.837, 12.335], [4.785, 5.407, 24.433], [9.324, 0.29, 19.965], [3.416, 8.9, 22.956], [0.214, 3.405, 20.406], [2.469, 5.334, 19.227], [1.242, 6.257, 17.742], [4.786, 1.906, 24.434], [3.945, 4.548, 18.068], [10.077, 7.147, 22.495], [4.826, 7.152, 22.474], [0.628, 1.323, 20.383], [6.95, 8.525, 17.056], [8.668, 5.403, 22.979], [4.186, 2.182, 16.591], [8.668, 1.903, 22.978], [0.836, 7.148, 24.073], [7.553, 7.155, 22.683], [6.076, 0.155, 24.066], [4.785, 8.904, 24.43], [1.823, 8.218, 17.868], [0.837, 3.646, 24.073], [2.297, 0.147, 22.673], [4.825, 3.65, 22.478], [3.391, 8.981, 20.908], [3.361, 8.751, 16.616], [3.638, 5.588, 20.846], [6.078, 3.654, 24.066], [5.911, 8.998, 20.415], [6.063, 2.484, 20.079], [7.225, 5.404, 24.496], [4.797, 0.653, 18.465], [2.3, 3.65, 22.676], [10.04, 8.903, 24.45], [7.326, 8.452, 18.969], [1.832, 3.426, 19.276], [1.987, 1.896, 24.491], [6.722, 3.888, 18.01], [6.078, 7.154, 24.063], [3.395, 7.237, 18.815], [9.501, 3.603, 18.866], [4.659, 7.357, 20.381], [3.425, 0.28, 16.814], [7.435, 0.133, 19.358], [3.417, 1.899, 22.959], [7.228, 1.906, 24.501], [7.55, 0.156, 22.684], [5.028, 2.913, 18.267], [7.225, 8.906, 24.497], [3.416, 5.402, 22.958], [5.522, 0.505, 20.317], [2.297, 7.15, 22.671], [8.668, 8.905, 22.977], [8.933, 7.21, 18.715], [8.572, 5.302, 20.832], [0.771, 5.462, 20.465], [4.824, 0.153, 22.477], [10.045, 1.896, 24.447], [10.076, 0.143, 22.492], [10.062, 7.097, 20.334], [7.728, 3.749, 19.783], [7.239, 6.912, 14.424], [2.306, 10.233, 18.448], [5.054, 6.668, 16.778], [2.389, 3.754, 14.657], [3.15, 10.469, 13.684], [3.554, 1.402, 20.755], [9.53, 0.452, 15.316], [2.204, 8.222, 13.156], [1.113, 3.272, 16.76], [9.995, 9.856, 11.755], [7.333, 1.723, 14.76], [6.721, 9.782, 14.783], [3.125, 0.726, 12.54], [0.876, 8.535, 19.76], [5.104, 3.07, 14.285], [9.234, 6.536, 16.329], [4.013, 0.158, 14.701]]}, "structure_after_r2SCAN": {"cell_angstrom": [10.5, 10.5, 30.0], "elements": "Si O O O O O Si O O O O O Si Si O Si O O O Si O O O Si O Si Si Si O O Si Si O Si Si Si O O O Si Si O Si O O Si O O O O O Si O Si O O O O Si O Si O Si O O O O O O O O O O O O O O O Hf Hf O O O O O Hf Hf Hf Hf O O O O O O O Hf O Hf Hf O Hf O Hf Hf O O O O O Hf O O O O O O Hf O O O Hf O O Hf Hf O Hf O O Hf O Hf Hf O Hf O O O O O O Hf Hf O O Ba O B O O B Ba Ba O Ba O O Ba Ba O", "tags": "11011111001111111000010010000111011000100000100000101010101000101110011111122212122121211121221121222221222111211212211212111112221221221112221111111111111111111", "positions_angstrom": [[9.962, 2.759, 11.819], [3.168, 7.2, 13.294], [5.498, 1.942, 8.068], [5.887, 7.848, 12.251], [9.038, 1.873, 12.798], [3.578, 6.694, 10.763], [2.331, 6.529, 9.718], [2.939, 4.626, 12.202], [8.62, 5.064, 6.969], [3.021, 6.167, 8.275], [5.587, 2.301, 11.899], [0.638, 5.416, 13.154], [6.329, 9.056, 11.21], [8.575, 1.843, 14.44], [5.065, 5.592, 13.048], [-0.366, 10.25, 16.179], [9.289, 4.104, 11.268], [2.45, 4.68, 6.066], [6.457, 4.384, 8.297], [3.416, 8.642, 6.53], [3.221, 0.674, 7.708], [8.34, 5.813, 9.448], [1.993, 8.897, 7.326], [6.089, 3.212, 7.246], [9.381, 0.148, 17.574], [8.752, 9.887, 7.591], [2.376, 6.126, 6.76], [6.188, 8.374, 8.081], [5.011, 3.895, 6.243], [3.745, 1.501, 10.137], [3.722, 6.033, 12.27], [4.597, 1.172, 11.499], [9.232, 0.253, 6.291], [8.536, 5.503, 10.994], [0.518, 6.327, 11.839], [0.744, 7.982, 7.852], [3.233, 3.182, 8.061], [9.786, 8.64, 7.763], [1.266, 7.751, 9.383], [7.53, 5.58, 8.084], [8.826, 3.444, 6.87], [0.48, 1.343, 7.909], [0.002, 1.269, 6.349], [3.533, 9.895, 5.499], [1.234, 5.62, 10.542], [3.462, 3.5, 6.462], [7.404, 2.807, 6.398], [4.726, 8.61, 7.463], [8.807, 0.345, 8.91], [3.287, 2.171, 5.555], [-0.286, 8.636, 16.109], [3.953, 1.818, 8.61], [0.907, 2.952, 12.507], [2.821, 0.724, 6.102], [2.34, 9.483, 13.147], [9.991, 2.781, 5.942], [9.239, 3.116, 15.114], [9.069, 2.975, 8.412], [6.448, 6.479, 12.942], [6.768, 6.92, 7.662], [9.789, 1.638, 8.969], [0.836, 6.633, 6.922], [1.728, 4.177, 13.207], [7.237, 9.408, 7.417], [5.145, 10.145, 11.34], [10.244, 1.785, 10.513], [9.495, 6.709, 11.531], [3.229, 7.18, 5.848], [1.272, 0.677, 5.588], [7.203, 5.57, 11.837], [7.738, 9.535, 11.729], [6.237, 8.488, 9.681], [8.201, 8.623, 20.393], [5.46, 6.49, 18.835], [8.106, 1.86, 20.382], [9.359, 5.138, 24.061], [1.302, 5.144, 24.1], [6.87, 3.396, 22.292], [1.56, -0.202, 19.965], [0.154, -0.112, 23.681], [1.115, 0.403, 15.852], [9.396, 3.388, 22.103], [1.303, 8.638, 24.1], [1.16, 7.787, 12.202], [4.104, 5.15, 24.042], [8.733, 0.0, 19.548], [2.734, 8.643, 22.565], [-0.476, 3.159, 20.024], [1.795, 5.081, 18.888], [0.571, 5.954, 17.376], [4.105, 1.649, 24.043], [3.26, 4.23, 17.737], [9.396, 6.89, 22.104], [4.145, 6.895, 22.083], [-0.011, 1.061, 19.988], [5.991, 8.385, 16.849], [7.987, 5.146, 22.588], [3.568, 1.874, 16.296], [7.987, 1.646, 22.588], [0.154, 6.891, 23.682], [6.872, 6.898, 22.292], [5.395, -0.102, 23.675], [4.104, 8.647, 24.039], [1.13, 7.92, 17.459], [0.156, 3.39, 23.682], [1.616, -0.11, 22.282], [4.144, 3.393, 22.087], [2.713, 8.713, 20.519], [2.646, 8.38, 16.183], [2.978, 5.327, 20.47], [5.397, 3.397, 23.675], [5.269, 8.717, 20.103], [5.446, 2.213, 19.755], [6.544, 5.148, 24.105], [4.243, 0.347, 18.165], [1.619, 3.393, 22.285], [9.359, 8.646, 24.06], [6.633, 8.146, 18.65], [1.171, 3.162, 18.95], [1.306, 1.639, 24.1], [6.05, 3.589, 17.625], [5.397, 6.898, 23.672], [2.712, 6.963, 18.442], [8.82, 3.436, 18.459], [3.977, 7.092, 20.01], [3.045, -0.146, 16.533], [6.842, -0.145, 18.982], [2.736, 1.642, 22.568], [6.547, 1.649, 24.11], [6.868, -0.101, 22.293], [4.359, 2.61, 17.978], [6.544, 8.649, 24.106], [2.735, 5.145, 22.568], [4.944, 0.222, 20.025], [1.616, 6.893, 22.28], [7.986, 8.648, 22.586], [8.252, 6.947, 18.33], [7.9, 5.045, 20.449], [0.094, 5.217, 20.09], [4.143, -0.104, 22.086], [9.364, 1.64, 24.056], [9.395, -0.114, 22.101], [9.386, 6.866, 19.954], [7.062, 3.486, 19.432], [7.108, 6.664, 14.36], [1.769, 9.9, 18.072], [4.334, 6.413, 16.386], [2.364, 3.976, 14.617], [3.35, 10.388, 13.517], [2.942, 1.146, 20.33], [9.255, 0.332, 14.864], [2.269, 8.158, 12.942], [0.981, 2.908, 16.418], [10.036, 9.92, 12.164], [7.024, 1.587, 14.596], [6.72, 9.495, 14.77], [3.441, 0.987, 12.691], [0.149, 8.332, 19.332], [4.928, 2.931, 14.209], [8.617, 5.447, 16.306], [4.088, -0.265, 14.617]]}, "run_times": ["melt and quench of 2 cells with the learned potential PET-MAD, 64 runs (161 atoms): 2,412 to 5,776 s each on 4 vCPUs (AMD EPYC, Intel Xeon).", "r²SCAN relaxation, 127 runs (161 atoms): 145 to 1,361 s each on 16 vCPUs (AMD EPYC, Intel Xeon).", "HSE06 single point, 4 runs (161 atoms): 415 to 1,049 s each on 16 vCPUs (AMD EPYC, Intel Xeon)."]}